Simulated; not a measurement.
{"formula": "Ba8Ag2AuN", "space_group": "P2/m", "property": "Mössbauer parameters", "of": {"nucleus": "197Au"}, "method": {"name": "r²SCAN", "program": "dft", "known_error": "Those of linear gold(I) were 11 to 38% too small, and those of square-planar gold(III) up to 1.9 mm/s off, most of all where the measured one is near zero. These runs use the DFT code's usual PAW data, as the ground state did."}, "notes": ["The hyperfine field rests on the calculated magnetic order, leaves out its orbital and dipolar parts, which can be as large, and isn't given as a value. It has hardly been tested at this nucleus, and may be several times off.", "Spin–orbit coupling is left out, which can move the gradients at and beside Au. In our tests it moved some heavy elements' by next to nothing, and Bi's in Bi₂Se₃ by over half.", "The gradients are those of the magnetic state, whose order, uneven filling of the orbitals or slight distortion can give a site a gradient or an asymmetry that the structure's symmetry forbids.", "The line was fitted to shifts from −1.47 to +2.45 mm/s, so one outside that range may be further off.", "The remaining notes are on the crystal's structure and ground state.", "r²SCAN can give a metal moments that are too large, or that the real one lacks, and can choose the wrong order."], "caution": "The crystal's structure or ground state is in some doubt; see the notes after the results.", "structure": {"cell": {"a": 7.566, "b": 9.215, "c": 7.758, "beta": 91.17}, "sites": [["Ba", "2m", 0.2221, 0, 0.8239], ["Ba", "2n", 0.2668, 0.5, 0.7679], ["Ba", "4o", 0.2948, 0.2804, 0.3333], ["Ag", "2i", 0, 0.2839, 0], ["Au", "1g", 0.5, 0, 0.5], ["N", "1h", 0.5, 0.5, 0.5]], "relaxed_in": "r²SCAN", "starting_structure": "a calculated one from the Alexandria database"}, "values": {"sites": {"Au": {"isomer_shift_mm_per_s": null, "quadrupole_splitting_mm_per_s": 0.94, "Vzz_1e21_V_per_m2": 8.51, "asymmetry": 0.5, "Vzz_axis": "along b", "contact_hyperfine_field_T": null}}}, "ground_state": {"method": "r²SCAN", "program": "dft", "energy_above_hull_meV_per_atom": 66, "magnetic_order": "ferromagnetic", "kind_of_order_is_decided_in_this_method": false}, "notes_on_the_results": {"notes": ["The parameters are for atoms at rest. Velocities are for the γ ray of 77.3 keV. The splitting has the sign of eQVzz, for the ground level's tabulated quadrupole moment Q of +547 mb (Stone, IAEA, INDC(NDS)-0833, 2021).", "At Au the isomer shift comes out as +8.31 mm/s.", "At Au the calculation gives a contact hyperfine field of −13.7 T, counted as positive along the crystal's net spin moment.", "The isomer shift is against a source in Pt, from the density at the nucleus by a straight line that is fitted to the measured shifts of 12 sites. It misses those by nearly a fifth of their range, so the shift isn't given as a value.", "The remaining notes are on the crystal's structure and ground state.", "The magnetic order is undecided, since no order with opposed spins was tried."]}, "run_times": {"this_property": ["r²SCAN single point with electric field gradients (12 atoms, 360 k-points, spin-polarised): 5.2 min on 16 vCPUs (Intel Xeon).", "r²SCAN single point with electric field gradients on a coarser k-mesh as a check (12 atoms, 160 k-points, spin-polarised): 2.8 min on 16 vCPUs (Intel Xeon).", "Together these used 2.1 vCPU-hours."]}}